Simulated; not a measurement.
{"formula": "BaSrAg2Se2F2", "space_group": "P4mm", "property": "piezoelectric response", "method": {"name": "r²SCAN, from the Berry phases and stresses of strained cells, the Born charges and the vibrations at Γ, at 0 K", "program": "dft", "known_error": "In our tests of r²SCAN on three crystals like wurtzite, d₃₃ was 2 to 20% from the measured one, and a soft crystal's coefficients, or those whose electrons' and atoms' parts largely cancel, can be much further off."}, "notes": ["The coefficients are the independent ones of one domain, in Voigt's notation, with x along a and y in the plane of a and b. e is for a held strain, and d for a free crystal. Both change sign in the inverted crystal.", "The remaining notes are on the crystal's structure and ground state.", "r²SCAN puts Cu's and Ag's filled d levels too high, so such a compound's gap is typically 0.6 to 1.1 eV too narrow, and can close."], "structure": {"cell": {"a": 4.256, "c": 9.424}, "sites": [["Ag", "2c", 0.5, 0, 0], ["Ba", "1a", 0, 0, 0.3513], ["Sr", "1b", 0.5, 0.5, 0.6582], ["Se", "1a", 0, 0, 0.8124], ["Se", "1b", 0.5, 0.5, 0.1905], ["F", "2c", 0.5, 0, 0.5182]], "relaxed_in": "r²SCAN", "starting_structure": "a calculated one from the Open Quantum Materials Database"}, "values": {"largest_longitudinal_e_C_per_m2": 0.17, "largest_longitudinal_d_pC_per_N": 2.9, "largest_shear_d_pC_per_N": 5.1, "size_of_hydrostatic_d_pC_per_N": 1.2, "largest_longitudinal_g_mV_m_per_N": 26.5, "largest_thickness_coupling_k2_percent": 0.3, "largest_shear_thickness_coupling_k2_percent": 0.6, "largest_clamped_film_e31f_C_per_m2": 0.16, "largest_harvesting_figure_GPa": 0.24, "e_C_per_m2": {"e15": -0.15, "e31": -0.15, "e33": 0.02}, "d_pC_per_N": {"d15": -5.1, "d31": -2.1, "d33": 2.9}, "elastic_constants_GPa": {"C11": 103, "C12": 31.1, "C13": 43.0, "C33": 66.9, "C44": 30.0, "C66": 22.6}}, "ground_state": {"method": "r²SCAN", "program": "dft", "energy_above_hull_meV_per_atom": 7, "magnetic_order": "none"}, "notes_on_the_results": {"notes": ["The longitudinal e is largest in size along any direction 55° from c, at −0.17 C/m². Of that, 0.00 comes from the electrons with the atoms held, and −0.17 from the atoms' shifts, to which the vibration at 95 cm⁻¹ (55% Sr, 22% Se and 10% Ag, by kinetic energy) gives −0.12.", "A plate's most nearly longitudinal thickness vibration has a coupling k² of up to 0.3%, with the plate's normal along (x, y, z) = (0.57, 0.57, 0.59). Along it, the static permittivity with the cell held is 14.5, and the stiffness against stretching is 93 GPa. A shear thickness vibration's k² is up to 0.6%, with the normal along any direction normal to c. Its motion is along (x, y, z) = (0.00, 0.00, 1.00) if the normal lies along x, with an e of 0.15 C/m² in size and a stiffness at zero field of 30.0 GPa. The static permittivity along that normal is 15.7.", "In a film that its substrate holds in the plane, the transverse coefficient e₃₁,f, which is the charge on its faces for a stretch in the plane, is up to 0.16 C/m² in size, with the film's normal along c. With that normal, e₃₁,f is −0.16 C/m² for any stretch in the plane. Of the −0.16, +0.01 comes from the electrons with the atoms held, and −0.17 from the atoms' shifts, to which the vibration at 128 cm⁻¹ (58% Se and 33% Ag, by kinetic energy) gives −0.12. The harvesting figure e₃₁,f²/ε is up to 0.24 GPa, with the normal along c, where the film's relative permittivity is 12.5.", "In size, the largest longitudinal d is 2.9 pC/N, along c. The largest voltage coefficient g of a plate with electrodes on its faces, which is d over the free crystal's permittivity, both along its normal, is 26.5 mV m/N, along c. The largest shear coefficient of any cut is 5.1 pC/N in size, with the field along any direction normal to c, and the shear in a plane that contains the field. The hydrostatic coefficient, which is the polarisation that an equal pressure on all sides gives, is 1.2 pC/N in size. For a field along the polar axis, in whichever sense gives the larger result, the least of the three principal strain coefficients is −2.1 pC/N."]}, "run_times": {"this_property": ["r²SCAN DFPT Γ-point phonons, permittivity and Born charges with their ground state (8 atoms, 100 k-points, further k-points of its own for the field's response): 42 s on 16 vCPUs (AMD EPYC).", "r²SCAN single point with Berry-phase polarisation, 5 runs (8 atoms, 256 k-points): 18 to 34 s each on 4 vCPUs, summing to 2.2 min.", "Together these used 20 vCPU-minutes."]}}